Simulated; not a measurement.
{"formula": "RbAgZrCl6", "space_group": "P-31c", "property": "band gap", "method": {"name": "HSE06, without phonons or spin–orbit coupling, but for the values that name the coupling", "program": "dft", "known_error": "In our tests on nine compounds of Cu with an early transition metal, HSE06 was usually too wide, by 0.3 eV on average, and in two such oxides of Ag it was within 0.25."}, "values": {"band_gap_eV": 3.84, "gap_type": "direct", "valence_top_at": "Γ", "conduction_bottom_at": "Γ", "least_direct_gap_eV": 3.84, "band_gap_with_spin_orbit_eV": 3.79}, "structure": {"cell": {"a": 6.884, "c": 13.499}, "sites": [["Rb", "2b", 0, 0, 0], ["Ag", "2c", "1/3", "2/3", 0.25], ["Zr", "2d", "2/3", "1/3", 0.25], ["Cl", "12i", 0.0286, 0.3892, 0.6424]], "relaxed_in": "r²SCAN+rVV10", "starting_structure": "a calculated one from the Alexandria database"}, "ground_state": {"method": "r²SCAN+rVV10", "program": "dft", "energy_above_hull_meV_per_atom": 46, "band_gap_eV": 2.72, "magnetic_order": "none"}, "notes_on_the_results": {"notes": ["The gap with spin–orbit coupling is HSE06's, less the 0.05 eV that the coupling takes from the gap in r²SCAN on this structure."]}, "run_times": {"this_property": ["HSE06 single point with band energies (18 atoms, 32 k-points, bands at 1 k-point): 42 s on 16 vCPUs (Intel Xeon).", "r²SCAN single point, 2 runs (18 atoms): 13 s (32 k-points) and 26 s (75 k-points) on 4 vCPUs (Intel Xeon).", "r²SCAN single point with band energies (18 atoms, 32 k-points, bands at 28 k-points): 10 s on 16 vCPUs (Intel Xeon).", "r²SCAN single point with band energies (18 atoms, 32 k-points, bands at 3 k-points): 17 s on 4 vCPUs (Intel Xeon).", "r²SCAN+SOC single point with band energies (18 atoms, 32 k-points, with a search for the band edges over many further k-points): 11 s on 16 vCPUs (AMD EPYC).", "Together these used 21 vCPU-minutes.", "Of these, the runs added for a study of the band edges with spin–orbit coupling (methods run: r²SCAN, r²SCAN+SOC) used 9.3 vCPU-minutes.", "A calculation may also rest on runs that weren't added for it."]}}